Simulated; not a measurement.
{"formula": "W2FeB2", "space_group": "Immm", "property": "optical response and colour of a metal", "method": {"name": "r²SCAN", "program": "dft", "known_error": "In our tests on 21 metals, its reflectance near 633 nm missed the measured one by 4 percentage points in the median, but by 19 to 28 in copper, TiN and AuAl₂, and in an earlier test by 38 in VN."}, "notes": ["The spectrum is that of independent particles, without local fields or spin–orbit coupling. The free electrons' damping isn't calculated, but taken as 0.1 eV. The transitions between bands are smeared by 0.1 eV, and their lifetimes, which would smooth peaks and dips, are left out.", "A reflectance is a flat surface's at normal incidence, and the colour is that of its mirror reflection in daylight. They and ε are means over polarisations. The film is free-standing and has that mean ε, and the sunlight is AM1.5G. The sphere is far smaller than the wavelength, and a value for a range is a mean over photon energy.", "These are the figures of the magnetic order that is given, and can change much with that order. The plasma energy and colour can be far off if the moments are false. Its magnetic order, with its orbitals, has less symmetry than the structure, and so adds to any difference between polarisations. Domains, or warmth, would average that part out.", "The lowest plasmon is taken as the first energy at which ε₁ rises through zero with an ε₂ under 2, or under 5 if that zero is sharp.", "The remaining notes are on the crystal's structure and ground state.", "A real form can lie above another if it is made at high pressure or temperature. DFT can also misrank two forms, as r²SCAN puts rutile above anatase, and hcp Co above bcc.", "r²SCAN puts the magnetic metals Cr, Fe and Co too low in energy beside many of their compounds, so one that has been made can seem unstable, most of all where that element is among its competing phases.", "r²SCAN can give a metal moments that are too large, or that the real one lacks, and can choose the wrong order."], "caution": "The crystal's structure or ground state is in some doubt; see the notes after the results.", "values": {"unscreened_plasma_energy_of_free_electrons_eV": 3.42, "polarisation_of_plasmon_and_onset": "along b", "lowest_plasmon_eV": null, "interband_onset_eV": null, "reflectance_percent": {"450 nm": 50, "550 nm": 57, "633 nm": 58, "650 nm": 59}, "permittivity_at_633_nm": {"ε1": 1.4, "ε2": 28}, "interband_ε2": {"0.5 eV": 65, "0.75 eV": 51, "1 eV": 47, "1.25 eV": 37, "1.5 eV": 32, "2 eV": 27, "3 eV": 16, "5 eV": 14}, "colour_CIELAB": {"L*": 80, "a*": -1, "b*": 6, "C*": 6}, "sunlight_absorbed_by_an_opaque_piece_percent": 41, "daylight_through_a_10_nm_film_percent": 18, "width_of_hyperbolic_range_eV": null, "absorption_of_a_small_sphere_in_water_um2_per_um3": {"400 to 700 nm": 12, "700 to 1350 nm": 3.8}, "mean_interband_ε2_from_800_to_2500_nm": 45}, "structure": {"cell": {"a": 3.12, "b": 4.64, "c": 7.143}, "sites": [["W", "4i", 0, 0, 0.2967], ["Fe", "2b", 0, 0.5, 0.5], ["B", "4g", 0, 0.3027, 0]], "relaxed_in": "r²SCAN", "starting_structure": "a calculated one from the Materials Project"}, "ground_state": {"method": "r²SCAN", "program": "dft", "energy_above_hull_meV_per_atom": 16, "magnetic_order": "antiferromagnetic", "kind_of_order_is_decided_in_this_method": false}, "notes_on_the_results": {"notes": ["The free electrons' plasma energy is 3.42 eV (3.1 along a, 3.8 along b and 3.4 along c). The plasmon is given for light polarised along b, where the crystal conducts best. That polarisation's ε₁ first rises through zero at 0.80 eV, but with an ε₂ of 65 that is too damped to count as a plasmon. That polarisation has no plasmon up to 24 eV.", "For light polarised along b, the ε₂ of the transitions between bands is already over 1 at 0.3 eV, the lowest energy that is looked at, so no onset is given.", "At 633 nm, by axis, ε is 6.4 + 27i along a, −4.3 + 28i along b and 2.2 + 29i along c. Depending on the polarisation, it reflects 55% along a, 62% along b and 58% along c, a contrast of 7 points.", "The absorption of a small sphere of it in water has no strong, clear peak between 0.5 and 5 eV, but rises to 34 μm² per μm³ by 5 eV. The sphere's plasmon needs ε₁ near −3.5 and a small ε₂.", "From 0.63 eV to 3.21 eV, ε₁ is negative for one polarisation and positive for another, and that is the widest of several such stretches. But to count as hyperbolic it has to be larger in size than ε₂ in both, and no such range is 0.05 eV wide. Within that stretch it comes nearest at 2.11 eV, where ε is 6.0 + 25i along a, −6.3 + 27i along b and 0.91 + 26i along c.", "The order of its spins splits polarisations that the structure makes alike, so its contrast between polarisations and any hyperbolic range may owe something to that order, and aren't given as values.", "The remaining notes are on the crystal's structure and ground state.", "The crystal lies 16 meV per atom above another structure of this formula, one from the Materials Project in space group P4/mbm.", "The magnetic order is undecided, since the lowest states are too close to rank with confidence.", "In its magnetic order, a distortion strains the crystal by up to 0.3%, which is averaged out in the structure that is given."]}, "run_times": {"this_property": ["r²SCAN single point with independent-particle optics (10 atoms, 1,024 k-points, 66 empty bands, spin-polarised): 26 min on 16 vCPUs (AMD EPYC)."]}}